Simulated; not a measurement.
{"formula": "MoSeS", "space_group": "P-3m1", "property": "point defect", "of": {"defect": "Nb on Mo's site"}, "method": {"name": "HSE06 supercell at one k-point, with the atoms held where r²SCAN+rVV10 left them after a search in PBEsol, and corrected for its size", "program": "VASP 6.6.1, with our DFT code for the band gap and the permittivities, and pydefect 0.10.1 for the correction"}, "notes": ["Charges from +1 to −1 were calculated, in a supercell of 54 atoms whose images lie 9.7 Å apart. There, at one mean-value k-point, away from Γ, VASP relaxed eleven defect structures with PBEsol, and then, with r²SCAN+rVV10, the best at each charge that the defect held. A relaxation stops, often at its first step in the second functional, once it is predicted to gain under 4 meV more in the first or 8 meV in the second, and that gain is counted. One that runs out of steps may have up to 50 meV left. The size correction (after Kumagai and Oba) uses a static permittivity of 6.3 to 15.8 by axis.", "Where Nb has a partly filled d or f shell, its levels are less sure, since its structures and spins come from semilocal functionals, and a hybrid too can misplace such a shell.", "Each charge's spin was chosen at a k-point that splits degenerate levels, and in PBEsol unless another came close there, so a higher one may be the true one. Only the nearest neighbours are listed, so longer bonds may be left out."], "caution": "Some of these results are doubtful; see the notes after them.", "values": {"host_band_gap_eV": 1.26, "stable_charges": [0, -1], "transition_levels": [{"charges": "0/-1", "above_valence_band_eV": null, "below_conduction_band_eV": null}]}, "structure": {"cell": {"a": 3.238, "c": 12.775}, "sites": [["Mo", "2d", "1/3", "2/3", 0.2401], ["Se", "2d", "1/3", "2/3", 0.6276], ["S", "2d", "1/3", "2/3", 0.8791]], "relaxed_in": "r²SCAN+rVV10", "starting_structure": "a calculated one from the Open Quantum Materials Database"}, "ground_state": {"method": "r²SCAN+rVV10", "program": "our DFT code", "energy_above_hull_meV_per_atom": 10, "magnetic_order": "none"}, "notes_on_the_results": {"notes": ["VASP then ran HSE06 on three of the defect's structures and on the perfect cell, with the atoms held. Those are the states that were stable in r²SCAN or might become so, with any other spin that lay lowest in PBEsol but that neither of the two could hold, and the hybrid hasn't tested any other charge. The valence-band top is the perfect cell's highest level, moved by r²SCAN's step from its k-point to the true top, and the gap of 1.3 eV is HSE06's by our DFT code.", "A carrier is widely spread in the hybrid. In so small a cell its exchange with itself and the size correction then make its level too deep, so that isn't settled. In our tests such acceptors came out 0.15 to 0.35 eV deeper than measured.", "A charge of +1 isn't counted, since its last carriers are probably the band's own, which only so small a cell holds near the defect.", "As the Fermi level rises through the gap, the defect's charge seems to go from +1 to 0, then −1. (+1/0) isn't settled, and came out 0.05 eV above the valence-band top and 1.21 eV below the conduction-band bottom. (0/−1) isn't settled, and came out 0.20 eV above the valence-band top and 1.06 eV below the conduction-band bottom.", "Counting from the valence-band top, the study from r²SCAN+rVV10's energies, in the same gap, has (0/−1) shallow, about 0.091 eV from the valence-band top by a hydrogen-like model.", "At a charge of +1, it has 3 S at 2.44 Å and 3 Se at 2.58 Å, where Mo had 3 S at 2.41 Å and 3 Se at 2.52 Å. At a charge of 0, with one unpaired electron and 55% of the atoms' spin on seven Mo and one Nb, it has 3 S at 2.45 Å and 3 Se at 2.57 Å, where Mo had 3 S at 2.41 Å and 3 Se at 2.52 Å. At a charge of −1, it has 3 S at 2.46 Å and 3 Se at 2.57 Å, where Mo had 3 S at 2.41 Å and 3 Se at 2.52 Å.", "At a charge of +1 and 0 a carrier has a wide orbital, which in so small a cell gains up to 0.13 eV too much by exchange with itself, so it may be bound that much less.", "The remaining notes are on the crystal's structure and ground state.", "At its size, the gap in r²SCAN+rVV10 is typically 20 to 40% too narrow, by our tests, and can be under half the real one."], "on_the_method": {"known_error": "Only two deep acceptors' levels were checked, which were 0.06 and 0.13 eV deeper than measured."}}, "run_times": {"this_property": ["Our DFT code, r²SCAN single point, 2 runs (6 atoms): 5 s (98 k-points) and 9 s (432 k-points) on 4 vCPUs.", "Our DFT code, r²SCAN single point with band energies, 3 runs (6 atoms, 225 k-points): from 5 s (bands at 21 k-points) to 13 s (bands at 179 k-points) on 4 vCPUs (AMD EPYC), summing to 26 s.", "Our DFT code, HSE06 single point with band energies (6 atoms, 225 k-points, bands at 1 k-point): 59 s on 16 vCPUs (AMD EPYC).", "Our DFT code, HSE06 single point (6 atoms, 225 k-points): 38 s on 16 vCPUs (AMD EPYC).", "Our DFT code, r²SCAN single point with band energies (6 atoms, 225 k-points, bands at 4 k-points): 6 s on 4 vCPUs (AMD EPYC).", "Our DFT code, r²SCAN DFPT Γ-point phonons, permittivity and Born charges with their ground state (6 atoms, 225 k-points, further k-points of its own for the field's response): 25 s on 16 vCPUs (AMD EPYC).", "pydefect, finite-size charge corrections, 13 runs: 2 s each on 4 vCPUs (Intel Xeon), summing to 26 s.", "Its runs, timed or not, include those on the perfect crystal, and the semilocal search for the defect's structures."]}}